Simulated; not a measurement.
{"formula": "NaCaNpCl6", "space_group": "P-31c", "property": "effective masses", "method": {"name": "r²SCAN+rVV10 without spin–orbit coupling or phonons, as the bare bands' conductivity masses, averaged over each edge's carriers at 300 K", "program": "The DFT code and BoltzTraP2 26.3.1"}, "notes": ["A carrier's mass is the harmonic mean over directions.", "The distance to the next band is the least at one k-point, among the states within 0.1 eV of the edge.", "A density-of-states mass is that of one band with both spins which would hold as many carriers.", "Spin–orbit coupling splits a degenerate valence top, and can make the holes' density-of-states mass lighter.", "The moments are held in their order, which a real crystal may have lost at 300 K. Another order, even of nearly the same energy, can halve or double a heavy mass.", "Values are capped at 50 mₑ. A heavier mass is only rough, and the interpolation's noise can make it far too light.", "In reality an actinide's 5f bands are much changed by spin–orbit coupling and by correlation, which are left out, so the figures for any edge that is made of them are only a rough guide.", "The remaining notes are on the crystal's structure and ground state.", "A partly filled 5f shell has several states in r²SCAN, and a calculation can end in one that is up to 0.1 eV per atom above the lowest, with another gap and another ranking of the magnetic orders.", "The ground state's moments on neptunium are the spins alone, without the orbital moments that spin–orbit coupling brings. The real moments on neptunium, and their order, may be quite different, or they may vanish.", "r²SCAN puts the filled 5f levels of neptunium too high and the empty ones too low, so the real gap may be much wider than r²SCAN's, as it was by 1.5 to 2 eV in our tests of three dioxides.", "With spin–orbit coupling a gap in r²SCAN+rVV10 is usually too narrow, so it needn't be nearer the real one than the gap without.", "r²SCAN+rVV10 can choose the wrong magnetic order, or give one to a crystal that really has none."], "caution": "Some of these results are doubtful; see the notes after them.", "values": {"electron_mass_mₑ": "over 50", "electron_masses_by_direction_mₑ": {"in the ab plane": "over 50", "along c": "over 50"}, "electron_density_of_states_mass_mₑ": 32, "effective_density_of_conduction_states_at_300_K_per_cm3": 4.6e+21, "conduction_bottom_at": "M", "distance_to_the_next_conduction_band_of_its_spin_eV": 0.0, "distance_to_the_conduction_bottom_of_the_other_spin_eV": 0.83, "hole_mass_mₑ": "over 50", "hole_masses_by_direction_mₑ": {"in the ab plane": "over 50", "along c": "over 50"}, "hole_density_of_states_mass_mₑ": 23, "effective_density_of_valence_states_at_300_K_per_cm3": 2.9e+21, "valence_top_at": "Γ", "distance_to_the_next_valence_band_of_its_spin_eV": 0.0, "distance_to_the_valence_top_of_the_other_spin_eV": 2.54}, "structure": {"cell": {"a": 7.039, "c": 11.773}, "sites": [["Na", "2b", 0, 0, 0], ["Ca", "2c", "1/3", "2/3", 0.25], ["Np", "2d", "2/3", "1/3", 0.25], ["Cl", "12i", -0.0032, 0.3404, 0.6264]], "relaxed_in": "r²SCAN+rVV10", "starting_structure": "a calculated one from the Alexandria database"}, "ground_state": {"method": "r²SCAN+rVV10", "program": "dft", "energy_above_hull_meV_per_atom": 69, "magnetic_order": "ferromagnetic", "kind_of_order_is_decided_in_this_method": false}, "notes_on_the_results": {"notes": ["Electrons, whose edge lies at M: 250 mₑ in the ab plane and 400 along c, with a harmonic mean of 290. Their density-of-states mass, that of one band with both spins which would hold as many carriers as all their valleys do, is 32.5 mₑ. Two bands of one spin meet at the edge, to within 5 meV. The other spin's edge lies about 0.83 eV higher.", "Holes, whose edge lies at Γ: 170 mₑ in the ab plane and 120 along c, with a harmonic mean of 150. Their density-of-states mass, that of one band with both spins which would hold as many carriers as all their valleys do, is 23.5 mₑ. Two bands of one spin meet at the edge, to within 5 meV. The other spin's edge lies about 2.54 eV lower.", "HSE06 puts the conduction bottom at L, so the electrons' masses may differ from these.", "The gap of these bands, 2.00 eV, is well under HSE06's, 3.94, so their edges may be other states than the real ones, or have other shapes.", "The interpolation failed our checks on a uniform k-mesh of 144 points, so these masses are from one of 1,008, with any finer points near the band edges.", "The remaining notes are on the crystal's structure and ground state.", "The magnetic order is undecided, since the lowest states are too close to rank with confidence. The spins lie 7.0 Å or more apart and hardly couple, so they would be paramagnetic at all but the lowest temperatures."], "on_the_method": {"known_error": "We have no test on magnets or on bands as narrow as its electrons' and holes', whose masses depend strongly on the functional, and whose real carriers often hop as small polarons."}}, "run_times": {"this_property": ["r²SCAN+rVV10 single point with band energies, 15 runs (18 atoms, 81 k-points, spin-polarised): from 36 s (bands at 1 k-point) to 5.1 min (bands at 320 k-points) on 16 vCPUs (Intel Xeon), summing to 27 min.", "BoltzTraP2, band interpolation and Boltzmann transport, 3 runs (18 atoms, 14 bands): from 4 s (24 irreducible k-points) to 6 s (142 irreducible k-points) on 4 vCPUs, summing to 14 s.", "Together these used 7.1 vCPU-hours."]}}